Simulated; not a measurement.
{"formula": "LaMgIrGe2", "space_group": "I-4m2", "property": "Bader charges", "method": {"name": "r²SCAN, with Bader's analysis of the density", "program": "our DFT code", "known_error": "In our tests on over 100 crystals, our DFT code's and VASP's mean charges of an element differed by 0.01 e in the median, and by about 0.3 e at most, in perchlorates, where our DFT code's match a calculation with all the electrons."}, "notes": ["A Bader charge is not an oxidation state: in a salt it's usually smaller, and in an alloy it also counts how the atoms share the space.", "Our own script averages the atoms' charges, and gives any maximum of the density on a bond between two like atoms of a non-metal or metalloid to those atoms.", "Electrons between the atoms, as in an electride, count as an atom's unless the density has a maximum there.", "The values leave out spin–orbit coupling."], "values": {"mean_charges_e": {"La": 1.5, "Mg": 1.6, "Ir": -1.39, "Ge": -0.85}, "mean_basin_volumes_Å3": {"La": 21.9, "Mg": 5.6, "Ir": 26.4, "Ge": 22.2}}, "structure": {"cell": {"a": 4.202, "c": 11.14}, "sites": [["La", "2a", 0, 0, 0], ["Mg", "2c", 0, 0.5, 0.25], ["Ir", "2d", 0, 0.5, 0.75], ["Ge", "4e", 0, 0, 0.3843]], "relaxed_in": "r²SCAN", "starting_structure": "a calculated one from the Alexandria database"}, "ground_state": {"method": "r²SCAN", "program": "our DFT code", "energy_above_hull_meV_per_atom": 50, "magnetic_order": "none"}, "run_times": {"this_property": ["Our DFT code, r²SCAN single point with Bader charges (5 atoms, 864 k-points): 19 s on 4 vCPUs (AMD EPYC)."]}}